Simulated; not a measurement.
{"formula": "Tl3CdMn2F9", "space_group": "P-3m1", "property": "relaxed structure and formation energy", "method": {"name": "r²SCAN+U (U = 1.7 eV on Mn)", "program": "our DFT code", "known_error": "On oxides and halides with a U in our tests, it missed measured formation enthalpies by 0.03 eV per atom and volumes by 1% on average. Its competing phases and elements may have used any of our builds. Put on one zero, their energies agreed within 0.13 meV per atom in nine of ten, but about one magnetic run in fifty ended in another state."}, "notes": ["A learned potential took the relaxation's first steps, and DFT finished it. No distortion of lower symmetry was looked for, except any that an order of spins or orbitals brings, so the crystal may be unstable against one.", "The values with spin–orbit coupling rest on a further run, with no atom moved and the spins started along c. All the others leave it out. In our tests on six compounds, our DFT code and VASP differed by 0.01 eV per atom on average in the coupling's effect on the formation energy.", "The hull is built from a list of measured and predicted phases of these elements, in the same method. Most of those were relaxed by a learned potential and then loosely by DFT, which in a few left the potential's cell as it was.", "The energies of the metals with a U, and of O₂, F₂ and Cl₂, each have a shift that is fitted to measured formation enthalpies.", "In our tests on fluorides of Cr and Co, the method favoured the metal's higher valence by about 0.2 eV per metal atom, which bears on the energy above the hull.", "A label such as Tl1 counts that element's sites, in the structure's order.", "The formation energy is relative to hcp Tl, hcp Cd, Mn's fitted energy and F₂'s fitted energy.", "Our list of phases has no other structure of this formula, so none was compared.", "In our tests on five chlorides and bromides, the gap in r²SCAN with a U was up to 1.5 eV too narrow. We have tested no fluoride, whose gap may be several eV too narrow.", "With spin–orbit coupling a gap in r²SCAN+U is usually too narrow, so it needn't be nearer the real one than the gap without.", "r²SCAN+U can choose the wrong magnetic order, or give one to a crystal that really has none."], "caution": "Some of these results are doubtful; see the notes after them.", "structure": {"cell": {"a": 6.072, "c": 7.444}, "sites": [["Tl", "1a", 0, 0, 0], ["Tl", "2d", "1/3", "2/3", 0.3347], ["Cd", "1b", 0, 0, 0.5], ["Mn", "2d", "1/3", "2/3", 0.8407], ["F", "3e", 0.5, 0, 0], ["F", "6i", 0.1713, 0.8287, 0.674]], "relaxed_in": "r²SCAN+U (U = 1.7 eV on Mn)", "before_relaxation": {"source": "a calculated one from the Alexandria database", "space_group": "P-3m1", "cell": {"a": 6.177, "c": 7.573}, "sites": [["Tl", "1a", 0, 0, 0], ["Tl", "2d", "1/3", "2/3", 0.3341], ["Cd", "1b", 0, 0, 0.5], ["Mn", "2d", "1/3", "2/3", 0.8403], ["F", "3e", 0.5, 0, 0], ["F", "6i", 0.1715, 0.8285, 0.6742]]}}, "values": {"formation_energy_eV_per_atom": -2.478, "energy_above_hull_meV_per_atom": 0, "band_gap_eV": 2.96, "gap_is_direct": true, "least_direct_gap_eV": 2.96, "density_g_per_cm3": 7.03, "volume_Å3_per_atom": 15.84, "magnetic_order": "antiferromagnetic", "kind_of_order_is_decided_in_this_method": true, "net_moment_μB_per_formula_unit": 0.0, "formation_energy_with_spin_orbit_eV_per_atom": -2.437, "band_gap_with_spin_orbit_eV": 2.79, "dimensions_of_bonding": 3, "is_polar": false, "nearest_neighbours_Å": {"Mn–F": 2.11, "Cd–F": 2.22, "Tl–F": 3.02}, "neighbours": {"Tl1": "12 F (6 at 3.02 and 6 at 3.04 Å) [TlF₁₂ cuboctahedron]", "Tl2": "12 F (6 at 3.04 and 6 at 3.05 Å) [TlF₁₂ cuboctahedron]", "Cd": "6 F at 2.22 Å [CdF₆ octahedron]", "Mn": "6 F (3 at 2.11 and 3 at 2.12 Å) [MnF₆ octahedron]", "F1": "2 Mn at 2.12 Å (180° apart) and 4 Tl (2 at 3.04 and 2 at 3.05 Å)", "F2": "1 Mn at 2.11 Å, 1 Cd at 2.22 Å (Mn–F–Cd 180°) and 4 Tl (1 at 3.02, 2 at 3.04 and 1 at 3.05 Å)"}, "shortest_distances_of_other_pairs_Å": {"Tl–Mn": 3.68, "Tl–Cd": 3.72}, "lowest_mixture_of_other_formulas": [{"formula": "TlMnF3", "space_group": "Pm-3m", "share_of_atoms": 0.667, "formation_energy_eV_per_atom": -2.581, "structure_is_from": "the Materials Project"}, {"formula": "TlCdF3", "space_group": "Pbam", "share_of_atoms": 0.333, "formation_energy_eV_per_atom": -2.272, "structure_is_from": "the Materials Project"}], "energy_above_that_mixture_meV_per_atom": 0}, "notes_on_the_results": {"notes": ["Through its 12 F, Tl1 shares faces with 6 Tl, 2 Cd and 6 Mn, and corners with 12 Tl. Through its 12 F, Tl2 shares faces with 6 Tl, 3 Cd and 5 Mn, and corners with 12 Tl. Through its 6 F, Cd shares faces with 8 Tl, and corners with 6 Mn. Through its 6 F, Mn shares faces with 8 Tl, and corners with 3 Cd and 3 Mn (Mn–F–Mn 180°).", "In rougher runs, whose k-points may differ, another magnetic order lies only 1.5 meV per Mn above the one that is given, and has a gap in r²SCAN+U that is about 0.4 eV narrower.", "Occupations of the d shells' natural orbitals, out of 1 for each spin, with U = 1.7 eV on Mn: Mn, majority 1.00 × 3, 0.99 × 2 and minority 0.07 × 2, 0.02 × 3.", "The band gap is direct, at L."]}, "run_times": {"relaxation_and_ground_state": ["The learned potential PET-OMat, first guess at the structure, which DFT may not use (15 atoms): 8 s on 4 vCPUs (AMD EPYC).", "Our DFT code, r²SCAN+U single point, 6 runs (spin-polarised): from 16 s (15 atoms, 36 k-points) to 35 s (30 atoms, 32 k-points, light settings) on 4 vCPUs (Intel Xeon), summing to 2.2 min.", "Our DFT code, r²SCAN+U single point, 4 runs (30 atoms, spin-polarised, light settings): from 6 s (18 k-points) to 12 s (32 k-points) on 16 vCPUs (Intel Xeon), summing to 35 s.", "Our DFT code, r²SCAN+U relaxation, 3 runs (15 atoms, spin-polarised): from 11 s (36 k-points, 7 steps) to 19 s (144 k-points, 5 steps) on 16 vCPUs (Intel Xeon), summing to 46 s.", "Our DFT code, r²SCAN+U single point with band energies (15 atoms, 144 k-points, bands at 38 k-points, spin-polarised): 15 s on 16 vCPUs (Intel Xeon).", "Our DFT code, r²SCAN+U single point with band energies, 2 runs (15 atoms, spin-polarised): 16 s (36 k-points, bands at 9 k-points) and 26 s (144 k-points, bands at 6 k-points) on 4 vCPUs (Intel Xeon).", "Our DFT code, r²SCAN+U+SOC single point with band energies, 2 runs (15 atoms, 36 k-points): 24 s (with a search for the band edges over many further k-points) and 27 s (bands at 9 k-points) on 16 vCPUs (Intel Xeon).", "Together these used 51 vCPU-minutes."]}}